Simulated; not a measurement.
{"fragment": "Cl2", "formula": "Cl2", "face": "Mo₅Si₃(110)", "about": "Part of a network of reactions for the thermal atomic layer deposition of Mo5Si3 on itself. The slab was cut from the crystal at rev-vdW-DF2's lattice (a = 9.661, c = 4.905 Å), and is 6.8 Å thick, with its lowest 39% of atoms held and Si outermost. In rev-vdW-DF2 it had the lowest surface energy of 18 endings of 3 low-index faces that aren't polar, each in its smallest cell, at chemical potentials midway between those of the film's equilibria with its two neighbouring solids. In rev-vdW-DF2's tests of this slab with Cl, CO and an adatom, a finer k-mesh than the energies' moved an energy of adsorption by up to 0.01 eV (0.7%), a wider cell (where the site was the same) by 0.010 eV (0.5%), and more held layers by 0.11 eV (5.8%), where the percentages are of those energies' mean size.", "method": "Plane-wave PAW DFT. rev-vdW-DF2 made the structures and vibrations, from starts that learned potentials proposed, and r²SCAN+rVV10, optB88-vdW and RPBE are single points on those structures. optB88-vdW is close kin to rev-vdW-DF2, so their agreement shows little, and RPBE has no dispersion, so it binds large fragments too weakly. A star marks what is adsorbed. Each fragment is alone in its cell on a clean face, where a film that grows is crowded and rough. Energies are electronic, with no zero-point energy unless they say so. The slab is Mo30Si24, with its lowest 21 atoms held, in a cell of 1.01 nm² by 22.5 Å, with a dipole correction. Its k-mesh is 2×2 shifted for structures and 3×3 for energies, which are extrapolated from a Gaussian smearing of 0.2 eV. Each energy had a search for lower electronic states. rev-vdW-DF2's also tested for a magnet, and the other methods have spin only where it found one. Free molecules and solids were relaxed in rev-vdW-DF2 too, in cells and meshes of their own, and each method has one cutoff for them and the slab. Atoms count as bonded within 1.22 times the sum of their covalent radii plus 0.1 Å, and hollows of different stacking aren't told apart. Wavenumbers are with the slab held still, so by the reduced mass the stretch of a bond to one of its atoms is too low, by up to about half where that atom is much the lighter.", "search": "The learned potential PET-MAD relaxed 40 starts, which were made by docking it at random sites. Another learned potential relaxed 48 more starts. DFT relaxed 4 of the proposed structures.", "known_errors": ["Against 9 binding energies of H, O and small molecules on Ru, Rh and Ir, derived from measurements, the mean absolute error was 0.33 eV (29% of the mean size) in rev-vdW-DF2, 0.49 (43%) in r²SCAN+rVV10, 0.33 (29%) in optB88-vdW and 0.29 (25%) in RPBE. In rev-vdW-DF2, all of them were too strong. RPBE's error is mostly that of NH₃ and two alkanes, which it binds too weakly or not at all. In rev-vdW-DF2, 7 differences between them of over 0.2 eV (0.61 on average) were 25% off, and 100% had the right sign. So rev-vdW-DF2 missed our pass mark (0.2 eV and 25%, with differences under 50% off and 85% right in sign). Trends between faces are barely tested. No measured case had a halogen, a precursor or a large ligand, or was on Mo or a compound.", "A random 75 early fragments were searched again, about three times as hard and from another seed. In rev-vdW-DF2 that found a state over 0.1 eV lower (3% of a mean formation energy) in 6 of them, by at most 0.8 eV. The larger ones among them had had about 50 to 65 starts on PET-MAD, where later ones have 112."], "first_starts_that_became_something_else_on_PET-MAD": {"2 Cl*": 40}, "outcome": "No minimum was found in which it stays whole. In rev-vdW-DF2 the lowest of its starts relaxed to 2 Cl*.", "run_times": ["a search for a fragment's poses with the learned potential PET-MAD (56 atoms): 123 s on 16 vCPUs (Intel Xeon).", "relaxations with a learned potential, and not DFT (56 atoms): 8 s on one shared H100.", "rev-vdW-DF2 relaxation of a slab, 5 runs (54 to 56 atoms): 20 to 162 s each on 16 vCPUs (AMD EPYC, Intel Xeon).", "rev-vdW-DF2 single point on a slab, with a search for lower electronic states, 2 runs (54 atoms): 14 to 130 s each on 16 vCPUs (AMD EPYC, Intel Xeon).", "r²SCAN+rVV10 single point on a slab, with a search for lower electronic states (54 atoms): 105 s on 16 vCPUs (Intel Xeon).", "optB88-vdW single point on a slab, with a search for lower electronic states (54 atoms): 19 s on 16 vCPUs (AMD EPYC).", "RPBE single point on a slab, with a search for lower electronic states (54 atoms): 16 s on 16 vCPUs (AMD EPYC)."]}